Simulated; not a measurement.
{"formula": "Y4Mg3Ni", "space_group": "P4/mmm", "property": "magnetic moments under pressure", "method": {"name": "r²SCAN, from cells of slightly less and more volume with the shape and atoms relaxed, at 0 K", "program": "dft", "known_error": "In our tests of r²SCAN on three strongly magnetic metals, the net moment's fall with pressure was within 12% of the measured one in two of them, but three times too small in YFe₂, and in 29 crystals whose d ln m/d ln V was 1 or more, another meta-GGA found no magnetic order in half, and typically differed by a factor of two in the rest."}, "caution": "Some of these results are doubtful; see the notes after them.", "structure": {"cell": {"a": 3.565, "c": 15.973}, "sites": [["Y", "2g", 0, 0, 0.1319], ["Y", "2g", 0, 0, 0.4009], ["Mg", "1c", 0.5, 0.5, 0], ["Mg", "2h", 0.5, 0.5, 0.2635], ["Ni", "1d", 0.5, 0.5, 0.5]], "relaxed_in": "r²SCAN", "starting_structure": "a calculated one from the Alexandria database"}, "values": {"log_moment_slope_with_log_volume": null, "hydrostatic_bulk_modulus_GPa": 48.3}, "ground_state": {"method": "r²SCAN", "program": "dft", "energy_above_hull_meV_per_atom": 37, "magnetic_order": "ferromagnetic", "kind_of_order_is_decided_in_this_method": false}, "notes_on_the_results": {"notes": ["With 2% less and more volume (steps of 0.02 in ln V), and the shape and atoms relaxed, in the same magnetic order, the pressure changes by +1.00 and −0.93 GPa, which is a bulk modulus of 48.3 GPa. Each 1% of volume changes a by 0.18% and c by 0.64%.", "The integral of the spin density's size, which is 0.08 μB per atom, changes by +1.53% when squeezed and by +1.50% when stretched. Those make no single slope, as where the spin state changes. The squeezed side alone gives a d ln m/d ln V of −0.77 and the stretched side 0.75, and neither counts as a result.", "The remaining notes are on the crystal's structure and ground state.", "The magnetic order is undecided, since the lowest states are too close to rank with confidence. DFT often gives a metal weak moments that the real one lacks, so this one's may not be real."]}, "run_times": {"this_property": ["r²SCAN relaxation in a fixed cell, 7 runs (8 atoms, 484 k-points, spin-polarised): from 16 s (1 step) to 34 s (4 steps) on 16 vCPUs (AMD EPYC), summing to 2.8 min."]}}